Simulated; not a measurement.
{"material": "amorphous SiO₂/largely crystalline HfO₂ with an oxide layer of 75% Sr and 25% Nd", "family": "dipole layers between amorphous silica and largely crystalline hafnia", "design": {"dopant": "Nd", "codopant": "Sr", "share": 75}, "added_cations_1e14_per_cm2": {"Nd": 1.81, "Sr": 5.44}, "method": "Learned potentials made this structure. NEP89 quenched the two films, and PET-MAD relaxed them, and then, with every mass set to 25 u, melted the middle of the stack at 5000 K, held it at 3200 K for 4.5 ps, cooled it to 1400 K in 9 ps and then to 100 K, and relaxed it. r²SCAN in our DFT code at 500 eV (PAW, Γ point, dipole correction) then relaxed it for up to 12 steps, towards 0.12 eV/Å. Atoms tagged 0 stayed where the potentials put them, and those tagged 2 moved as one body. The undoped stacks' and crystalline oxides' values were calculated beforehand in our DFT code, with the same PAW files. A threshold shift is the vacuum step of a blank, which is the same stack with a layer of HfO₂, less this stack's. The learned potential is poor for open 4f shells, so it melted La in place of Nd, and only the DFT relaxation tells the two apart. There Nd is trivalent, with its 4f electrons held in the core, so their levels are left out of the gap.", "check_against_measurements": "This method missed its check: for six elements, differences between mean shifts were 0.32 V off, where 0.25 was allowed and predicting no change gives 0.44. That supports a large change's direction, and not its size. The other quantities are unchecked. No measured shift was compared for Nd. Measured with Sr alone, in other stacks: the most negative of five caps of unknown dose (Kirsch et al., Applied Physics Letters, 2008), whose shifts were 0.25 to 0.6 V in size (Sivasubramani et al., VLSI Symposium 2007).", "limits": "There is no silicon channel, gate metal or fixed charge, and the layer was put at the interface by hand. The potentials have no explicit long-range electrostatics. PET-MAD's energies favour large dipoles more than r²SCAN's do, so it probably exaggerates differences between layers. The slab's free faces can set its gap. The melt's height is fixed by an assumed volume for each oxide, which the added thickness mostly repeats.", "note": "This is one small glass. Its step scatters from glass to glass by 0.6 to 1.2 V, depending on the layer, so only the mean of many is a prediction. A state's shares are as our DFT code divides it among the atoms, and another division would give other shares.", "caution": "Some of these results are doubtful; see the notes after them.", "zero_of_the_shifts": "The blank only adds HfO₂ to HfO₂, which should shift nothing, yet its vacuum step lies 0.26 ± 0.05 V from that of the stack with no layer, for an unknown cause. So the zero of these shifts is unsure by about that much, and those from the blank were mostly more negative than the measured ones.", "threshold_shift_of_all_cells_V": {"mean": -0.955, "standard_error": 0.083, "cells": 128, "mean_from_the_stack_with_no_layer": -0.69}, "r2SCAN": {"vacuum_step_hafnia_less_silica_eV": -0.425, "slab_gap_eV": 4.167, "highest_filled_state_shares": {"O": 0.95, "Si": 0.0, "Hf": 0.05, "Sr": 0.0, "Nd": 0.0}, "lowest_empty_state_shares": {"O": 0.65, "Si": 0.11, "Hf": 0.06, "Sr": 0.13, "Nd": 0.04}, "threshold_shift_V": -0.629, "largest_force_left_eV_per_angstrom": 0.058, "dopants": {"Nd": {"effective_coordination_number": 5.31, "oxygen_bond_angstrom": 2.351, "share_of_its_oxygens_on_Si": 0.1, "share_of_its_oxygens_on_Hf": 0.8}, "Sr": {"effective_coordination_number": 5.3, "oxygen_bond_angstrom": 2.539, "share_of_its_oxygens_on_Si": 0.38, "share_of_its_oxygens_on_Hf": 0.66}}, "Si_O_Si_bridges": 46, "oxygens_on_one_Si": 5, "O_O_bonds": 0}, "structure_from_the_learned_potentials": {"cell_angstrom": [10.5, 10.5, 29.0], "elements": "O Si O O O Si Si Si Si O O Si O O Si O O Si O O O Si O O O O O Si Si Si O O O O O Si O Si O Si O O O Si Si O O O Si Si O O Si O Si O O O O O O Si O O Si O O O O O O Si Hf O O Hf O Hf O Hf O O Hf O Hf O O O O O Hf Hf Hf O O Hf O O O Hf O Hf O Hf O O O O Hf Hf Hf Hf O Hf O O O Hf O O O O O Hf O Hf O O O O Hf O O O O Hf O O O O O Hf O O O Sr O O O O O O Nd Sr Sr O Sr Nd Sr O Sr", "tags": "00010110100001111010110111100011010001011100000110011110100001100101011122221121112222111111222122112222111122111222211221212211111221112122221111111111111111111", "positions_angstrom": [[9.705, 2.914, 5.173], [5.353, 4.503, 6.584], [2.316, 9.972, 5.698], [4.938, 4.178, 10.502], [0.91, 6.389, 7.514], [9.286, 6.501, 11.903], [6.438, 9.534, 10.938], [0.956, 6.766, 5.915], [1.735, 7.027, 11.682], [6.154, 0.969, 7.78], [7.594, 1.298, 5.611], [10.492, 2.656, 8.324], [0.578, 3.699, 7.228], [7.211, 8.772, 9.731], [3.585, 3.525, 9.722], [1.565, 6.994, 10.055], [1.762, 10.107, 10.362], [9.18, 1.547, 5.95], [5.266, 10.364, 10.133], [6.654, 5.392, 6.205], [1.312, 2.045, 13.047], [2.434, 9.908, 11.835], [1.204, 1.643, 8.702], [9.726, 0.239, 12.773], [8.222, 6.841, 13.002], [7.483, 0.251, 11.396], [7.323, 3.887, 10.667], [7.882, 5.614, 7.21], [3.874, 9.891, 6.235], [2.011, 6.292, 8.7], [9.572, 4.859, 11.809], [6.387, 6.258, 9.865], [5.508, 2.968, 6.067], [2.461, 5.845, 12.426], [10.183, 0.298, 5.6], [0.75, 9.684, 6.163], [4.953, 0.424, 5.532], [7.635, 7.259, 9.454], [9.308, 1.839, 7.548], [2.801, 2.243, 12.361], [9.844, 0.28, 10.028], [2.625, 2.965, 10.941], [0.666, 5.363, 5.091], [6.073, 1.426, 6.214], [3.725, 6.947, 6.397], [9.153, 5.271, 6.366], [5.13, 4.514, 8.205], [2.566, 4.71, 9.108], [8.946, 3.705, 10.853], [10.303, 4.247, 5.907], [4.221, 5.457, 5.94], [9.912, 3.446, 9.598], [0.78, 0.124, 9.174], [0.231, 7.213, 12.276], [6.308, 4.626, 9.466], [3.804, 10.355, 7.799], [8.933, 2.306, 11.684], [2.442, 7.147, 5.461], [4.506, 8.368, 6.16], [0.769, 9.697, 7.797], [0.193, 8.203, 5.698], [9.048, 0.708, 11.385], [5.848, 8.681, 12.1], [7.91, 7.113, 7.861], [4.909, 0.551, 8.748], [2.816, 8.321, 11.878], [7.689, 4.542, 8.431], [4.196, 2.071, 9.126], [3.37, 6.848, 7.993], [3.422, 0.698, 12.085], [8.922, 6.9, 10.359], [0.551, 0.676, 13.619], [0.945, 6.471, 23.47], [0.937, 2.469, 21.902], [0.945, 4.994, 22.086], [4.443, 1.217, 23.482], [7.944, 3.617, 18.039], [2.451, 10.081, 18.445], [2.695, 5.32, 23.902], [0.946, 2.408, 19.806], [5.458, 5.531, 13.818], [6.06, 1.341, 19.356], [6.193, 3.88, 22.376], [6.195, 0.069, 23.909], [0.942, 1.214, 23.482], [7.941, 10.247, 22.088], [0.731, 1.024, 18.184], [1.46, 3.411, 18.104], [0.972, 5.858, 17.378], [9.606, 1.035, 20.106], [4.78, 4.12, 14.976], [4.407, 2.471, 19.833], [7.944, 6.47, 23.473], [4.44, 7.718, 21.895], [0.943, 10.249, 22.081], [7.996, 2.237, 19.641], [2.692, 2.511, 23.856], [7.938, 2.47, 21.896], [2.898, 1.146, 19.625], [9.687, 10.104, 18.667], [6.196, 7.76, 23.85], [7.943, 1.218, 23.48], [4.444, 10.245, 22.093], [2.693, 3.878, 22.38], [9.777, 3.571, 20.096], [3.266, 5.899, 15.782], [0.823, 8.988, 18.136], [8.146, 8.778, 18.107], [6.193, 9.132, 22.378], [9.692, 9.135, 22.366], [6.242, 4.718, 18.354], [1.454, 2.042, 16.497], [8.275, 0.943, 17.876], [4.444, 6.465, 23.477], [2.687, 7.763, 23.847], [9.686, 2.514, 23.858], [7.939, 7.72, 21.888], [9.733, 4.886, 17.515], [2.65, 3.593, 20.359], [9.694, 5.325, 23.9], [4.443, 4.994, 22.087], [5.957, 8.72, 15.807], [9.694, 7.765, 23.837], [2.784, 4.974, 17.499], [4.44, 2.466, 21.897], [2.692, 9.131, 22.372], [8.818, 5.721, 16.081], [1.56, 9.955, 13.228], [9.066, 6.144, 19.041], [6.175, 8.87, 20.167], [7.922, 7.604, 19.733], [9.695, 0.07, 23.898], [6.194, 5.318, 23.901], [9.557, 8.812, 20.256], [6.171, 6.535, 19.138], [4.421, 7.743, 19.738], [2.689, 0.068, 23.901], [3.319, 6.27, 18.956], [7.943, 4.997, 22.085], [0.946, 7.719, 21.884], [6.19, 2.511, 23.851], [9.692, 3.882, 22.381], [6.259, 3.721, 20.228], [2.775, 8.861, 20.235], [4.456, 3.737, 18.237], [0.922, 7.031, 19.613], [6.217, 2.781, 14.662], [10.389, 3.417, 16.06], [3.824, 3.05, 13.276], [2.846, 3.382, 15.858], [2.789, 0.393, 16.625], [4.14, 8.912, 18.061], [7.076, 6.817, 15.036], [4.817, 6.515, 11.816], [1.245, 4.948, 14.435], [0.222, 0.915, 15.153], [8.301, 2.298, 15.802], [6.259, 10.013, 17.698], [3.619, 8.38, 15.667], [5.913, 5.064, 16.433], [6.018, 2.401, 12.267]]}, "structure_after_r2SCAN": {"cell_angstrom": [10.5, 10.5, 29.0], "elements": "O Si O O O Si Si Si Si O O Si O O Si O O Si O O O Si O O O O O Si Si Si O O O O O Si O Si O Si O O O Si Si O O O Si Si O O Si O Si O O O O O O Si O O Si O O O O O O Si Hf O O Hf O Hf O Hf O O Hf O Hf O O O O O Hf Hf Hf O O Hf O O O Hf O Hf O Hf O O O O Hf Hf Hf Hf O Hf O O O Hf O O O O O Hf O Hf O O O O Hf O O O O Hf O O O O O Hf O O O Sr O O O O O O Nd Sr Sr O Sr Nd Sr O Sr", "tags": "00010110100001111010110111100011010001011100000110011110100001100101011122221121112222111111222122112222111122111222211221212211111221112122221111111111111111111", "positions_angstrom": [[9.705, 2.914, 5.173], [5.353, 4.503, 6.584], [2.316, 9.972, 5.698], [4.94, 4.156, 10.489], [0.91, 6.389, 7.514], [9.332, 6.468, 11.86], [6.446, 9.493, 10.929], [0.956, 6.766, 5.915], [1.783, 6.972, 11.684], [6.154, 0.969, 7.78], [7.594, 1.298, 5.611], [10.492, 2.656, 8.324], [0.578, 3.699, 7.228], [7.255, 8.741, 9.746], [3.576, 3.51, 9.731], [1.544, 6.927, 10.066], [1.834, 10.05, 10.26], [9.18, 1.547, 5.95], [5.307, 10.353, 10.107], [6.654, 5.392, 6.205], [1.386, 1.883, 13.053], [2.523, 9.81, 11.711], [1.204, 1.643, 8.702], [9.731, 0.18, 12.746], [8.21, 6.844, 12.883], [7.506, 0.193, 11.39], [7.331, 3.85, 10.644], [7.882, 5.614, 7.21], [3.874, 9.891, 6.235], [2.011, 6.292, 8.7], [9.581, 4.819, 11.806], [6.413, 6.24, 9.878], [5.508, 2.968, 6.067], [2.509, 5.822, 12.486], [10.183, 0.298, 5.6], [0.75, 9.684, 6.163], [4.953, 0.424, 5.532], [7.669, 7.23, 9.461], [9.308, 1.839, 7.548], [2.851, 2.14, 12.322], [9.872, 0.245, 10.015], [2.61, 2.927, 10.938], [0.666, 5.363, 5.091], [6.073, 1.426, 6.214], [3.725, 6.947, 6.397], [9.153, 5.271, 6.366], [5.13, 4.514, 8.205], [2.57, 4.695, 9.098], [8.949, 3.675, 10.85], [10.303, 4.247, 5.907], [4.221, 5.457, 5.94], [9.916, 3.448, 9.588], [0.799, 0.116, 9.159], [0.27, 7.167, 12.258], [6.309, 4.614, 9.469], [3.804, 10.355, 7.799], [8.949, 2.259, 11.65], [2.442, 7.147, 5.461], [4.506, 8.368, 6.16], [0.769, 9.697, 7.797], [0.193, 8.203, 5.698], [9.061, 0.66, 11.364], [5.798, 8.661, 12.066], [7.91, 7.113, 7.861], [4.909, 0.551, 8.748], [2.917, 8.23, 11.744], [7.689, 4.542, 8.431], [4.196, 2.058, 9.129], [3.37, 6.848, 7.993], [3.473, 0.615, 11.999], [8.989, 6.843, 10.3], [0.62, 0.479, 13.539], [1.169, 5.985, 23.26], [1.161, 1.983, 21.692], [1.169, 4.508, 21.877], [4.667, 0.731, 23.273], [8.178, 3.166, 17.814], [2.668, 9.638, 18.227], [2.918, 4.834, 23.693], [1.151, 1.938, 19.619], [5.657, 5.287, 13.748], [6.262, 0.895, 19.123], [6.416, 3.394, 22.166], [6.419, -0.417, 23.699], [1.165, 0.728, 23.272], [8.165, 9.762, 21.878], [0.952, 0.567, 18.009], [1.626, 2.97, 17.939], [1.179, 5.395, 17.188], [9.814, 0.555, 19.902], [4.951, 3.874, 14.914], [4.631, 2.025, 19.624], [8.167, 5.984, 23.263], [4.664, 7.232, 21.685], [1.167, 9.763, 21.871], [8.225, 1.775, 19.434], [2.916, 2.025, 23.647], [8.162, 1.984, 21.687], [3.136, 0.703, 19.395], [9.904, 9.633, 18.451], [6.419, 7.274, 23.64], [8.166, 0.733, 23.271], [4.668, 9.759, 21.884], [2.917, 3.393, 22.171], [9.978, 3.095, 19.909], [3.553, 5.48, 15.746], [1.041, 8.536, 17.904], [8.382, 8.286, 17.901], [6.417, 8.646, 22.168], [9.916, 8.649, 22.157], [6.499, 4.294, 18.203], [1.661, 1.63, 16.341], [8.475, 0.475, 17.68], [4.668, 5.979, 23.268], [2.911, 7.277, 23.638], [9.909, 2.029, 23.649], [8.163, 7.234, 21.678], [9.919, 4.451, 17.265], [2.875, 3.142, 20.134], [9.918, 4.839, 23.691], [4.666, 4.508, 21.878], [6.219, 8.307, 15.694], [9.917, 7.28, 23.628], [2.982, 4.504, 17.416], [4.664, 1.98, 21.688], [2.916, 8.645, 22.163], [9.22, 5.363, 15.748], [1.582, 9.784, 13.04], [9.184, 5.66, 18.794], [6.402, 8.438, 19.938], [8.123, 7.147, 19.541], [9.918, -0.415, 23.688], [6.417, 4.833, 23.691], [9.783, 8.333, 20.04], [6.354, 6.085, 19.019], [4.621, 7.302, 19.547], [2.912, -0.418, 23.692], [3.5, 5.827, 18.842], [8.166, 4.512, 21.875], [1.169, 7.234, 21.674], [6.414, 2.025, 23.642], [9.915, 3.396, 22.172], [6.501, 3.245, 20.028], [2.972, 8.42, 20.023], [4.722, 3.323, 18.029], [1.113, 6.61, 19.398], [6.349, 2.498, 14.529], [10.567, 2.984, 15.887], [3.906, 2.944, 13.196], [3.042, 2.995, 15.758], [2.98, -0.039, 16.406], [4.364, 8.478, 17.867], [7.331, 6.456, 14.967], [4.907, 6.426, 11.878], [1.314, 4.757, 14.486], [0.348, 0.516, 15.093], [8.454, 1.84, 15.603], [6.514, 9.522, 17.639], [3.928, 8.001, 15.497], [6.25, 4.747, 16.303], [6.065, 2.281, 12.185]]}, "notes_on_the_results": {"known_limit": "Where our DFT code holds a lanthanide's 4f shell in the core, it uses pslibrary's PAW files with an added f projector. That projector was set by agreement with VASP, so a repeat in VASP isn't wholly independent. "}, "run_times": ["melt and quench of 2 cells with the learned potential PET-MAD, 64 runs (161 atoms): 1,930 to 5,712 s each on 4 vCPUs (AMD EPYC, Intel Xeon).", "r²SCAN relaxation in our DFT code, 128 runs (161 atoms): 146 to 1,354 s each on 16 vCPUs (AMD EPYC, Intel Xeon).", "HSE06 single point in our DFT code, 4 runs (161 atoms): 535 to 1,103 s each on 16 vCPUs (AMD EPYC, Intel Xeon)."]}